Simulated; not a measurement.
{"formula": "Na2AgF4", "space_group": "P2_1/c", "property": "electronic permittivity and Born charges", "method": {"name": "HSE06 perturbation theory, with the ions held, on the structure from r²SCAN, in its magnetic order", "program": "dft", "known_error": "In our tests of HSE06 on 15 magnetic insulators, beside four in which it gave no value or didn't finish, the electronic permittivity was typically 6% from the measured one, and no crystal's mean error was much over 10%, except in two compounds of Eu, whose values were 20 and 51% too high, but no tested crystal had a moment on a 4d or 5d metal."}, "notes": ["The indices and the reflectance, at normal incidence, hold well below the gap and above the vibrations, and the polarisability is by Clausius and Mossotti's relation. A single permittivity is a mean over directions, and the single index and the reflectance follow from the mean electronic permittivity. The principal indices are listed lowest first, and the birefringence is their spread.", "Tensors have x along a and y in the plane of a and b, and a Born tensor is that of the atom at its site's listed position, with a row for each direction of the field. An element's sites are numbered in the structure's order.", "The structure's stability wasn't tested in HSE06.", "The remaining notes are on the crystal's structure and ground state.", "r²SCAN can choose the wrong magnetic order, or give one to a crystal that really has none."], "caution": "Some of these results are doubtful; see the notes after them.", "structure": {"cell": {"a": 3.305, "b": 10.306, "c": 6.121, "beta": 114.6}, "sites": [["Na", "4e", 0.257, 0.1496, 0.5343], ["Ag", "2a", 0, 0, 0], ["F", "4e", 0.0243, 0.6716, 0.6857], ["F", "4e", 0.4277, 0.5607, 0.2053]], "relaxed_in": "r²SCAN", "starting_structure": "a calculated one from the Materials Project"}, "values": {"electronic_permittivity": 2.27, "refractive_index": 1.51, "principal_refractive_indices": [1.441, 1.513, 1.567], "birefringence": 0.126, "reflectance_below_the_gap": 0.041, "electronic_polarisability_Å3_per_formula_unit": 6.74, "electronic_permittivity_tensor": [[2.17, 0, 0.16], [0, 2.29, 0], [0.16, 0, 2.37]], "born_charges_e": [{"site": "Na", "mean": 1.11, "tensor": [[1.04, -0.07, 0.04], [-0.01, 1.1, -0.14], [0.01, 0.04, 1.19]]}, {"site": "Ag", "mean": 1.92, "tensor": [[1.76, 0.23, 0.3], [0.36, 1.91, -0.19], [0.34, -0.19, 2.09]]}, {"site": "F1", "mean": -1.01, "tensor": [[-0.78, 0.04, 0.05], [0.13, -1.31, -0.29], [0.08, -0.32, -0.93]]}, {"site": "F2", "mean": -1.06, "tensor": [[-1.14, 0.02, -0.25], [0.08, -0.75, 0.22], [-0.26, 0.25, -1.3]]}]}, "ground_state": {"method": "r²SCAN", "program": "dft", "energy_above_hull_meV_per_atom": 0, "magnetic_order": "antiferromagnetic"}, "notes_on_the_results": {"notes": ["Where the gap without exact exchange is narrow or closed, as it is here, HSE06's electronic permittivity can be far off.", "The remaining notes are on the crystal's structure and ground state.", "Without a U, the gap in r²SCAN of a compound with moments on an open d shell can be several times too narrow."]}, "run_times": {"this_property": ["HSE06 single point (28 atoms, 24 k-points, spin-polarised): 26 s on 16 vCPUs (AMD EPYC).", "HSE06 DFPT permittivity and Born charges with their ground state (28 atoms, 24 k-points, further k-points of its own for the field's response, spin-polarised): 13 min on 32 vCPUs (Intel Xeon).", "Together these used 7.3 vCPU-hours."]}}